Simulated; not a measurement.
{"formula": "LaAuO", "space_group": "P4/nmm", "property": "self-trapping of a carrier as a small polaron", "of": {"carrier": "electron"}, "method": {"name": "r²SCAN supercell at one k-point, searched from several distortions in PBEsol, with the carrier's self-interaction avoided by taking its energy from an orbital of the distorted, neutral cell and its forces from a run with a twentieth of it", "program": "VASP 6.6.1, with our DFT code for the permittivities", "known_error": "In 34 cases in oxides and halides, of which only three were free holes, it agreed with measurement on whether a carrier traps itself."}, "notes": ["The values leave out spin–orbit coupling."], "caution": "Some of these results are doubtful; see the notes after them.", "values": {"trapping_energy_eV": 0.0}, "structure": {"origin_choice": 2, "cell": {"a": 4.05, "c": 7.562}, "sites": [["La", "2c", 0.25, 0.25, 0.1633], ["Au", "2c", 0.25, 0.25, 0.587], ["O", "2a", 0.75, 0.25, 0]], "relaxed_in": "r²SCAN", "starting_structure": "a calculated one, made by putting other elements into a structure from the Materials Project or the Crystallography Open Database and relaxing it with the learned potential PET-OMat"}, "ground_state": {"method": "r²SCAN", "program": "our DFT code", "energy_above_hull_meV_per_atom": 0, "magnetic_order": "none"}, "notes_on_the_results": {"notes": ["The perfect crystal gains by a distortion that a defect or a carrier set off in another calculation, so it is probably unstable at 0 K, and these numbers are for the undistorted form.", "The supercell has 48 atoms, and its images lie 11.1 Å apart. In that cell, at one mean-value k-point, away from Γ, VASP relaxed one starting distortion with PBEsol, in which it never bound the electron, and then that one with r²SCAN. In r²SCAN, at that k-point, the undistorted cell's lowest empty orbital is 60% on Au and 37% on La, counting only what lies within spheres about the atoms, which would miss much of it if it is s-like.", "No self-trapped electron was found. From the likeliest starting structure it spread too far to count as localised in both functionals, even when the forces that it exerts on the atoms were artificially increased. So the trapping energy is given as 0. A large polaron, wider than the cell, isn't ruled out.", "A starting distortion around a single atom was calculated for La, and for no other element. Much of the conduction-band bottom lies on La, whose 4f levels r²SCAN puts too low, so the result is less certain than usual.", "The remaining notes are on the crystal's structure and ground state.", "In r²SCAN, a gap as narrow as this crystal's is often half the real one, or less."]}, "run_times": {"this_property": ["Our DFT code, r²SCAN single point (6 atoms, 64 k-points): 5 s on 4 vCPUs (Intel Xeon 6975P-C).", "Our DFT code, r²SCAN DFPT Γ-point phonons, permittivity and Born charges with their ground state (6 atoms, 192 k-points, 1,183-point k-mesh for the density and further k-points of its own for the field's response): 78 s on 4 vCPUs (Intel Xeon 6975P-C)."]}}